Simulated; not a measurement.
{"formula": "CePmO2Te", "space_group": "I4mm", "property": "relaxed structure and formation energy", "method": {"name": "r²SCAN", "program": "our DFT code", "known_error": "On compounds of trivalent lanthanides with 4f in the core in our tests, it missed measured volumes by 1.5% and five formation enthalpies by 0.1 eV per atom on average. Its competing phases and elements may have used any of our builds. Put on one zero, their energies agreed within 0.13 meV per atom in nine of ten, but about one magnetic run in fifty ended in another state."}, "notes": ["A learned potential took the relaxation's first steps, and DFT finished it. No distortion of lower symmetry was looked for, except any that an order of spins or orbitals brings, so the crystal may be unstable against one.", "The values with spin–orbit coupling rest on a further run, with no atom moved and the spins started along c. All the others leave it out. In our tests on six compounds, our DFT code and VASP differed by 0.01 eV per atom on average in the coupling's effect on the formation energy.", "The hull is built from a list of measured and predicted phases of these elements, in the same method. Most of those were relaxed by a learned potential and then loosely by DFT, which in a few left the potential's cell as it was.", "The density takes Pm's mass number as 145.", "Our list of phases has no other structure of this formula, so none was compared.", "Pm is calculated as trivalent, with its 4f electrons held in the core, so their moment and levels are left out. Its PAW file is pslibrary's, regenerated with an added f projector that was set by agreement with VASP.", "Promethium has no stable isotope, so this crystal is radioactive.", "Beside the open 4f shell of trivalent Ce, Eu or Yb, the gap in r²SCAN usually opens at the 4f levels, and was 4 to 8 times too narrow in our tests on five oxides.", "Its values with spin–orbit coupling are our DFT code's without it, plus the changes that VASP finds in r²SCAN, since our DFT code can't add it with our PAW files that hold 4f electrons in the core.", "r²SCAN can choose the wrong magnetic order, or give one to a crystal that really has none.", "The moment on Ce is the spin alone, without the orbital moment, which opposes the spin and is usually larger."], "caution": "Some of these results are doubtful; see the notes after them.", "structure": {"cell": {"a": 4.054, "c": 12.901}, "sites": [["Ce", "2a", 0, 0, 0], ["Pm", "2a", 0, 0, 0.3191], ["O", "4b", 0, 0.5, 0.4087], ["Te", "2a", 0, 0, 0.6623]], "relaxed_in": "r²SCAN", "before_relaxation": {"source": "a calculated one from the Alexandria database", "space_group": "I4mm", "cell": {"a": 4.043, "c": 12.87}, "sites": [["Ce", "2a", 0, 0, 0], ["Pm", "2a", 0, 0, 0.3169], ["O", "4b", 0, 0.5, 0.4083], ["Te", "2a", 0, 0, 0.6595]]}}, "values": {"formation_energy_eV_per_atom": -3.207, "energy_above_hull_meV_per_atom": 0, "band_gap_eV": 0.59, "gap_is_direct": false, "least_direct_gap_eV": 0.62, "density_g_per_cm3": 6.96, "volume_Å3_per_atom": 21.21, "magnetic_order_without_the_4f_moments_of_Pm": "ferromagnetic", "kind_of_order_is_decided_in_this_method": false, "net_moment_without_the_4f_moments_of_Pm_μB_per_formula_unit": 1.0, "formation_energy_with_spin_orbit_eV_per_atom": -3.195, "band_gap_with_spin_orbit_eV": 0.54, "dimensions_of_bonding": 3, "is_polar": true, "nearest_neighbours_Å": {"Pm–O": 2.33, "Ce–O": 2.34, "Pm–Te": 3.51}, "neighbours": {"Ce": "4 O at 2.34 Å and 4 Te at 3.55 Å [CeO₄Te₄ square antiprism]", "Pm": "4 O at 2.33 Å and 4 Te at 3.51 Å [PmO₄Te₄ square antiprism]", "O": "2 Pm at 2.33 Å and 2 Ce at 2.34 Å", "Te": "4 Pm at 3.51 Å and 4 Ce at 3.55 Å"}, "shortest_distances_of_other_pairs_Å": {"Ce–Pm": 3.7}, "lowest_mixture_of_other_formulas": [{"formula": "Ce2O2Te", "space_group": "I4/mmm", "share_of_atoms": 0.5, "formation_energy_eV_per_atom": -3.214, "structure_is_from": "the Materials Project"}, {"formula": "Pm2O2Te", "space_group": "I4/mmm", "share_of_atoms": 0.5, "formation_energy_eV_per_atom": -3.202, "structure_is_by_analogy": true}], "energy_above_that_mixture_meV_per_atom": 0}, "notes_on_the_results": {"notes": ["Through its 4 O and 4 Te, Ce shares faces with 4 Ce and 1 Pm, edges with 8 Pm, and corners with 4 Ce and 4 Pm. Through its 4 O and 4 Te, Pm shares faces with 1 Ce and 4 Pm, edges with 8 Ce, and corners with 4 Ce and 4 Pm.", "The formation energy is relative to fcc Ce, double hcp Pm, O₂ molecules and trigonal Te.", "Holding 4f in the core leaves false steps in formation energy from one lanthanide to the next. In our tests against measurement, and relative to La₂O₃, the sesquioxides in plain r²SCAN are bound too weakly by 0.4 eV for each Pr, 0.25 for Nd and 0.1 for Sm, and too strongly by up to 0.1 for Tb to Er and 0.2 for Tm. Gd's and Lu's, with 4f in the valence, are 0.15 and 0.2 too weak on that scale. The steps are smaller in alloys. The energy above the hull mostly cancels these steps. r²SCAN leaves the 4f electron of trivalent Ce at the Fermi level, which can make an insulator a metal. A partly filled 4f shell has several states in r²SCAN, and a calculation can end in one that is up to 0.1 eV per atom above the lowest. A frozen 4f shell overstates the lanthanides' contraction. In our r²SCAN tests against measured cells, insulators' volumes were typically 2% too large with Pr or Nd and 1 to 2% too small with Dy to Tm, against 0.5% too large with Y, La or Lu.", "The magnetic order is undecided, since an order that lay near or below parallel spins in rougher runs has no final run on this structure.", "A distortion to a lower symmetry strains the crystal by up to 0.3% and shifts atoms by up to 0.03 Å, which is averaged out in the structure that is given. Before that averaging, Ce has 4 O (1 at 2.32, 2 at 2.35 and 1 at 2.37 Å).", "The band gap is indirect, from a point near k = (0.18, 0.02, 0.6) to the zone-boundary point k = (0, 0, 1). Both edges of the gap belong to the majority spin. The least direct gap within one spin lies at the zone-boundary point k = (0, 0, 1). Here k is in the reciprocal axes of the conventional cell.", "In VASP's r²SCAN, the gap with spin–orbit coupling is 0.27 eV, against 0.32 eV without it. Spin–orbit coupling changes the gap by at most a third, and on average narrows the direct gaps by under a third of the least one, so the bands are taken not to be inverted by it. Its band edges weren't searched for again with spin–orbit coupling, so its gap with that may be too wide."]}, "run_times": {"relaxation_and_ground_state": ["The learned potential PET-OMat, first guess at the structure, which DFT may not use (5 atoms): 6 s on 4 vCPUs (AMD EPYC).", "Our DFT code, r²SCAN single point, 9 runs (spin-polarised): from 12 s (5 atoms, 200 k-points, light settings) to 2.1 min (5 atoms, 405 k-points) on 4 vCPUs (Intel Xeon), summing to 5.2 min.", "Our DFT code, r²SCAN single point, 4 runs (10 atoms, spin-polarised): from 29 s (200 k-points) to 90 s (144 k-points, light settings) on 16 vCPUs, summing to 4.1 min.", "Our DFT code, r²SCAN relaxation (5 atoms, 200 k-points, spin-polarised, 6 steps): 65 s on 4 vCPUs (Intel Xeon).", "Our DFT code, r²SCAN relaxation (10 atoms, 108 k-points, spin-polarised, 7 steps): 3.4 min on 16 vCPUs (Intel Xeon).", "Our DFT code, r²SCAN single point (5 atoms, 200 k-points, light settings): 5 s on 4 vCPUs (Intel Xeon).", "Our DFT code, r²SCAN single point with band energies (5 atoms, 405 k-points, bands at 341 k-points, spin-polarised): 48 s on 16 vCPUs (Intel Xeon).", "Our DFT code, r²SCAN single point with band energies, 2 runs (5 atoms, 405 k-points, spin-polarised): 1.9 min (bands at 11 k-points) and 2.2 min (bands at 28 k-points) on 4 vCPUs (Intel Xeon)."]}}